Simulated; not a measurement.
{"material": "amorphous SiO₂/largely crystalline HfO₂ with an oxide layer of 75% Mo and 25% Dy", "family": "dipole layers between amorphous silica and largely crystalline hafnia", "design": {"dopant": "Mo", "codopant": "Dy", "share": 25}, "added_cations_1e14_per_cm2": {"Dy": 1.81, "Mo": 5.44}, "method": "Learned potentials made this structure. NEP89 quenched the two films, and PET-MAD relaxed them, and then, with every mass set to 25 u, melted the middle of the stack at 5000 K, held it at 3200 K for 4.5 ps, cooled it to 1400 K in 9 ps and then to 100 K, and relaxed it. r²SCAN in our DFT code at 500 eV (PAW, Γ point, dipole correction) then relaxed it for up to 12 steps, towards 0.12 eV/Å. Atoms tagged 0 stayed where the potentials put them, and those tagged 2 moved as one body. The undoped stacks' and crystalline oxides' values were calculated beforehand in our DFT code, with the same PAW files. A threshold shift is the vacuum step of a blank, which is the same stack with a layer of HfO₂, less this stack's. The learned potential is poor for open 4f shells, so it melted Y in place of Dy, and only the DFT relaxation tells the two apart. There Dy is trivalent, with its 4f electrons held in the core, so their levels are left out of the gap.", "check_against_measurements": "This method missed its check: for six elements, differences between mean shifts were 0.32 V off, where 0.25 was allowed and predicting no change gives 0.44. That supports a large change's direction, and not its size. The other quantities are unchecked. Measured with Dy alone, in other stacks: about −0.25 V from a 1 nm cap, of which an unknown share reached the interface (Van Elshocht et al., Journal of Vacuum Science and Technology B 27, 209, 2009). No measured shift was compared for Mo.", "limits": "There is no silicon channel, gate metal or fixed charge, and the layer was put at the interface by hand. The potentials have no explicit long-range electrostatics. PET-MAD's energies favour large dipoles more than r²SCAN's do, so it probably exaggerates differences between layers. The slab's free faces can set its gap. The melt's height is fixed by an assumed volume for each oxide, which the added thickness mostly repeats.", "note": "This is one small glass. Its step scatters from glass to glass by 0.6 to 1.2 V, depending on the layer, so only the mean of many is a prediction. A state's shares are as our DFT code divides it among the atoms, and another division would give other shares.", "caution": "Some of these results are doubtful; see the notes after them.", "zero_of_the_shifts": "The blank only adds HfO₂ to HfO₂, which should shift nothing, yet its vacuum step lies 0.26 ± 0.05 V from that of the stack with no layer, for an unknown cause. So the zero of these shifts is unsure by about that much, and those from the blank were mostly more negative than the measured ones. This layer's mean shift is negative from the blank and positive from the stack with no layer, so the calculation doesn't show which way it moves a threshold.", "threshold_shift_of_all_cells_V": {"mean": -0.153, "standard_error": 0.077, "cells": 123, "mean_from_the_stack_with_no_layer": 0.105}, "r2SCAN": {"vacuum_step_hafnia_less_silica_eV": -0.217, "slab_gap_eV": 1.514, "highest_filled_state_shares": {"O": 0.95, "Si": 0.0, "Hf": 0.05, "Mo": 0.0, "Dy": 0.0}, "lowest_empty_state_shares": {"O": 0.36, "Si": 0.0, "Hf": 0.02, "Mo": 0.61, "Dy": 0.0}, "threshold_shift_V": -1.605, "largest_force_left_eV_per_angstrom": 0.499, "dopants": {"Dy": {"effective_coordination_number": 6.24, "oxygen_bond_angstrom": 2.3, "share_of_its_oxygens_on_Si": 0.15, "share_of_its_oxygens_on_Hf": 0.23}, "Mo": {"effective_coordination_number": 4.02, "oxygen_bond_angstrom": 1.796, "share_of_its_oxygens_on_Si": 0.0, "share_of_its_oxygens_on_Hf": 0.36}}, "Si_O_Si_bridges": 47, "oxygens_on_one_Si": 2, "O_O_bonds": 0}, "structure_from_the_learned_potentials": {"cell_angstrom": [10.5, 10.5, 30.0], "elements": "O O Si O O O O O O Si Si Si Si O O Si O Si O O O Si Si O O Si O O Si O O O O Si O Si Si O O Si O O O O O O O O Si O O O Si O O O O Si Si Si Si O Si Si O O O O O Si O O Hf O O Hf O Hf Hf O O O Hf Hf O O Hf O Hf O Hf O O O Hf O Hf O O O O O Hf O O O O O O O O O O O O O O O O Hf O O Hf Hf O O O Hf O O Hf Hf O O O Hf O O Hf Hf O Hf Hf Hf O O O Mo O Mo Mo O O O O O O Mo O O Dy O O Dy O O Mo O O O O O Mo", "tags": "11001001010010001110111011101010100111100110100101100101011000010011101021212121212121112222221211111221222211121111211111121122221122221221212211111111111111111111111111111", "positions_angstrom": [[2.438, 0.073, 16.596], [4.549, 8.288, 9.758], [0.344, 5.976, 6.032], [9.718, 9.804, 5.221], [3.976, 4.328, 10.25], [4.152, 6.838, 7.719], [7.251, 0.693, 5.105], [1.454, 4.453, 11.336], [0.529, 8.757, 7.34], [6.793, 10.45, 11.244], [0.458, 9.596, 8.712], [3.5, 6.407, 6.292], [4.963, 5.518, 13.025], [6.832, 5.11, 6.582], [0.654, 3.058, 7.764], [5.507, 4.121, 6.451], [6.872, 10.408, 9.606], [9.434, 8.991, 11.102], [7.933, 5.749, 8.98], [6.113, 8.684, 7.725], [2.182, 2.133, 9.668], [5.102, 3.315, 9.564], [9.059, 6.076, 10.103], [4.323, 5.068, 5.835], [0.416, 9.109, 11.822], [1.944, 9.246, 11.207], [3.401, 5.18, 12.762], [5.189, 3.599, 7.959], [0.75, 2.089, 9.006], [5.562, 2.706, 5.579], [10.47, 5.515, 9.434], [8.28, 10.356, 7.308], [6.537, 1.411, 11.911], [6.818, 10.139, 7.992], [4.544, 0.043, 5.189], [3.206, 1.582, 10.781], [3.024, 4.161, 11.582], [5.616, 9.438, 11.779], [9.609, 9.444, 9.559], [5.759, 1.071, 5.742], [3.595, 9.379, 7.339], [5.284, 6.83, 12.069], [6.532, 3.468, 10.35], [9.48, 6.137, 6.962], [3.184, 2.609, 12.036], [8.721, 3.647, 7.313], [3.735, 7.748, 5.33], [1.696, 9.046, 9.611], [0.486, 8.895, 5.705], [10.25, 2.784, 10.112], [8.922, 7.447, 10.919], [1.92, 6.02, 6.51], [4.563, 8.34, 8.143], [8.131, 3.29, 12.778], [1.916, 9.595, 5.261], [9.31, 5.005, 11.394], [0.292, 7.362, 5.136], [4.654, 8.182, 11.376], [6.8, 3.052, 11.949], [8.717, 0.44, 5.837], [3.476, 9.358, 5.711], [0.119, 4.393, 5.554], [10.071, 3.192, 6.548], [0.081, 4.31, 10.562], [9.642, 1.796, 5.835], [0.574, 0.648, 8.336], [3.067, 8.255, 11.839], [2.675, 0.19, 11.361], [4.595, 1.779, 9.952], [8.234, 5.179, 7.45], [8.251, 9.856, 11.768], [5.866, 0.78, 7.338], [6.588, 5.862, 23.368], [3.503, 6.453, 17.582], [4.839, 6.976, 23.077], [6.585, 6.864, 19.58], [6.586, 4.489, 24.84], [4.886, 4.042, 20.804], [1.34, 3.199, 24.468], [6.635, 3.148, 20.687], [3.09, 4.49, 24.839], [8.355, 5.816, 19.365], [8.339, 8.449, 24.464], [1.347, 4.154, 20.808], [1.341, 9.704, 22.881], [1.389, 2.809, 19.258], [8.264, 4.27, 20.756], [8.502, 3.096, 18.578], [3.088, 5.862, 23.366], [3.088, 9.739, 24.84], [10.089, 0.616, 23.364], [10.089, 4.492, 24.841], [3.089, 2.049, 24.895], [6.589, 7.299, 24.893], [1.329, 9.417, 20.742], [1.34, 4.453, 22.884], [10.27, 6.769, 19.451], [3.129, 2.974, 21.15], [6.589, 5.641, 21.258], [9.952, 7.145, 17.434], [4.848, 8.049, 19.155], [8.337, 4.454, 22.885], [8.339, 3.198, 24.468], [9.959, 8.356, 20.671], [10.089, 2.05, 24.892], [3.088, 7.298, 24.891], [4.839, 1.727, 23.078], [10.089, 7.302, 24.892], [6.538, 0.276, 21.201], [3.134, 8.334, 21.047], [5.025, 5.459, 19.312], [8.337, 9.703, 22.88], [9.943, 3.069, 20.803], [10.026, 0.382, 21.178], [1.76, 7.975, 16.215], [4.168, 0.02, 18.994], [8.338, 6.978, 23.076], [3.145, 5.531, 21.226], [10.152, 5.581, 21.226], [4.356, 4.637, 17.487], [3.095, 0.353, 21.267], [2.722, 3.791, 16.526], [3.01, 1.594, 19.611], [6.588, 0.613, 23.368], [0.545, 4.343, 14.685], [9.96, 9.822, 16.958], [10.088, 9.742, 24.834], [1.34, 8.449, 24.464], [4.838, 9.7, 22.883], [1.34, 1.73, 23.077], [8.219, 9.673, 20.736], [10.185, 1.616, 19.398], [4.84, 4.451, 22.882], [6.59, 2.049, 24.894], [6.589, 9.74, 24.839], [4.839, 8.446, 24.466], [8.564, 3.824, 15.735], [8.338, 1.73, 23.076], [3.088, 0.613, 23.368], [3.101, 6.811, 19.63], [1.338, 6.979, 23.076], [4.831, 9.545, 20.716], [10.088, 5.864, 23.368], [4.84, 3.198, 24.466], [8.55, 0.339, 18.997], [4.175, 3.172, 18.86], [5.249, 8.432, 15.454], [7.741, 2.904, 16.972], [10.153, 6.974, 14.641], [7.857, 9.737, 17.438], [0.836, 0.441, 15.966], [7.837, 1.184, 16.556], [6.152, 9.942, 17.363], [6.382, 6.348, 17.09], [6.077, 3.556, 16.907], [5.758, 4.145, 12.684], [0.403, 9.709, 14.747], [0.946, 3.573, 16.22], [0.16, 4.562, 17.333], [7.908, 8.485, 16.085], [3.894, 8.916, 17.28], [7.885, 8.477, 18.804], [0.1, 1.9, 17.142], [9.072, 4.93, 13.791], [6.631, 8.292, 20.967], [5.124, 5.872, 14.631], [6.382, 7.074, 15.473], [1.512, 8.049, 19.182], [1.421, 5.557, 19.376], [1.081, 1.838, 14.921], [7.571, 6.557, 14.248], [1.311, 0.332, 19.309], [0.049, 8.007, 15.986]]}, "structure_after_r2SCAN": {"cell_angstrom": [10.5, 10.5, 30.0], "elements": "O O Si O O O O O O Si Si Si Si O O Si O Si O O O Si Si O O Si O O Si O O O O Si O Si Si O O Si O O O O O O O O Si O O O Si O O O O Si Si Si Si O Si Si O O O O O Si O O Hf O O Hf O Hf Hf O O O Hf Hf O O Hf O Hf O Hf O O O Hf O Hf O O O O O Hf O O O O O O O O O O O O O O O O Hf O O Hf Hf O O O Hf O O Hf Hf O O O Hf O O Hf Hf O Hf Hf Hf O O O Mo O Mo Mo O O O O O O Mo O O Dy O O Dy O O Mo O O O O O Mo", "tags": "11001001010010001110111011101010100111100110100101100101011000010011101021212121212121112222221211111221222211121111211111121122221122221221212211111111111111111111111111111", "positions_angstrom": [[2.577, 0.216, 16.038], [4.558, 8.262, 9.76], [0.344, 5.976, 6.032], [9.718, 9.804, 5.221], [4.06, 4.323, 10.249], [4.152, 6.838, 7.719], [7.251, 0.693, 5.105], [1.552, 4.558, 11.197], [0.529, 8.757, 7.34], [6.798, 10.412, 11.239], [0.458, 9.596, 8.712], [3.5, 6.407, 6.292], [4.997, 5.441, 13.086], [6.832, 5.11, 6.582], [0.654, 3.058, 7.764], [5.507, 4.121, 6.451], [6.882, 10.392, 9.601], [9.445, 8.972, 11.071], [7.937, 5.762, 8.96], [6.113, 8.684, 7.725], [2.287, 2.108, 9.542], [5.153, 3.296, 9.558], [9.122, 6.083, 10.01], [4.323, 5.068, 5.835], [0.429, 9.097, 11.751], [1.963, 9.237, 11.174], [3.434, 5.111, 12.787], [5.189, 3.599, 7.959], [0.816, 2.077, 8.983], [5.562, 2.706, 5.579], [10.526, 5.539, 9.313], [8.28, 10.356, 7.308], [6.561, 1.373, 11.902], [6.818, 10.139, 7.992], [4.544, 0.043, 5.189], [3.235, 1.573, 10.729], [3.077, 4.166, 11.553], [5.626, 9.397, 11.769], [9.598, 9.44, 9.532], [5.759, 1.071, 5.742], [3.595, 9.379, 7.339], [5.245, 6.785, 12.111], [6.604, 3.42, 10.294], [9.48, 6.137, 6.962], [3.141, 2.602, 11.969], [8.721, 3.647, 7.313], [3.735, 7.748, 5.33], [1.71, 9.035, 9.578], [0.486, 8.895, 5.705], [10.368, 2.783, 10.115], [8.981, 7.418, 10.873], [1.92, 6.02, 6.51], [4.563, 8.34, 8.143], [8.196, 3.287, 12.657], [1.916, 9.595, 5.261], [9.369, 4.971, 11.233], [0.292, 7.362, 5.136], [4.659, 8.132, 11.386], [6.839, 3.016, 11.902], [8.717, 0.44, 5.837], [3.476, 9.358, 5.711], [0.119, 4.393, 5.554], [10.071, 3.192, 6.548], [0.188, 4.338, 10.443], [9.642, 1.796, 5.835], [0.574, 0.648, 8.336], [3.07, 8.251, 11.826], [2.684, 0.186, 11.303], [4.655, 1.762, 9.959], [8.234, 5.179, 7.45], [8.254, 9.806, 11.756], [5.866, 0.78, 7.338], [6.771, 5.918, 22.732], [3.655, 6.623, 16.969], [5.022, 7.031, 22.441], [6.762, 6.921, 18.95], [6.769, 4.545, 24.204], [5.058, 4.121, 20.133], [1.523, 3.254, 23.832], [6.809, 3.23, 20.044], [3.272, 4.545, 24.203], [8.563, 5.91, 18.747], [8.522, 8.504, 23.828], [1.546, 4.244, 20.19], [1.524, 9.76, 22.246], [1.539, 2.92, 18.612], [8.45, 4.343, 20.135], [8.731, 3.141, 18.115], [3.27, 5.918, 22.73], [3.271, 9.795, 24.204], [10.272, 0.671, 22.728], [10.272, 4.548, 24.205], [3.272, 2.104, 24.259], [6.772, 7.354, 24.257], [1.548, 9.515, 20.095], [1.523, 4.509, 22.249], [10.472, 6.846, 18.811], [3.311, 3.035, 20.499], [6.763, 5.699, 20.612], [10.128, 7.338, 16.81], [5.037, 8.158, 18.552], [8.52, 4.509, 22.25], [8.522, 3.254, 23.832], [10.163, 8.446, 19.992], [10.272, 2.106, 24.256], [3.271, 7.354, 24.255], [5.022, 1.783, 22.442], [10.272, 7.357, 24.256], [6.732, 0.348, 20.552], [3.327, 8.407, 20.447], [5.17, 5.575, 18.665], [8.52, 9.759, 22.244], [10.164, 3.152, 20.266], [10.202, 0.458, 20.549], [1.932, 8.037, 15.535], [4.335, 0.108, 18.349], [8.521, 7.034, 22.441], [3.346, 5.587, 20.612], [10.342, 5.666, 20.584], [4.548, 4.873, 16.74], [3.275, 0.432, 20.608], [2.853, 3.946, 15.952], [3.202, 1.72, 18.925], [6.771, 0.668, 22.732], [0.691, 4.463, 14.197], [10.014, 9.931, 16.228], [10.271, 9.797, 24.198], [1.523, 8.504, 23.828], [5.021, 9.756, 22.247], [1.523, 1.786, 22.442], [8.4, 9.721, 20.151], [10.372, 1.724, 18.857], [5.023, 4.507, 22.247], [6.772, 2.104, 24.258], [6.772, 9.795, 24.203], [5.022, 8.502, 23.831], [8.814, 3.95, 15.37], [8.521, 1.785, 22.441], [3.271, 0.668, 22.733], [3.316, 6.899, 19.052], [1.521, 7.034, 22.44], [5.013, 9.645, 20.077], [10.271, 5.92, 22.733], [5.023, 3.253, 23.83], [8.709, 0.427, 18.386], [4.319, 3.31, 18.178], [5.27, 8.359, 14.941], [7.934, 2.979, 16.514], [10.189, 7.142, 14.026], [8.051, 9.896, 16.895], [1.028, 0.627, 15.333], [7.981, 1.29, 15.979], [6.345, 10.015, 16.751], [6.647, 6.497, 16.7], [6.313, 3.628, 16.47], [5.769, 4.076, 12.621], [0.679, 9.831, 14.158], [1.082, 3.729, 15.746], [0.359, 4.786, 16.841], [7.99, 8.549, 15.426], [3.937, 8.966, 16.715], [8.063, 8.558, 18.132], [0.25, 2.038, 16.524], [9.157, 5.037, 13.491], [6.846, 8.364, 20.33], [5.165, 5.661, 14.703], [6.647, 7.282, 15.107], [1.762, 8.182, 18.515], [1.637, 5.678, 18.787], [1.348, 1.971, 14.293], [7.465, 6.45, 13.762], [1.475, 0.442, 18.674], [0.226, 8.16, 15.344]]}, "notes_on_the_results": {"known_limit": "Where our DFT code holds a lanthanide's 4f shell in the core, it uses pslibrary's PAW files with an added f projector. That projector was set by agreement with VASP, so a repeat in VASP isn't wholly independent. "}, "run_times": ["melt and quench of 2 cells with the learned potential PET-MAD, 64 runs (173 atoms): 3,286 to 8,444 s each on 4 vCPUs (AMD EPYC, Intel Xeon).", "r²SCAN relaxation in our DFT code, 126 runs (173 atoms): 131 to 970 s each on 16 vCPUs (AMD EPYC, Intel Xeon).", "HSE06 single point in our DFT code, 4 runs (173 atoms): 811 to 1,374 s each on 16 vCPUs (AMD EPYC, Intel Xeon)."]}